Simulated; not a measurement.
{"formula": "Ni2RhSb", "space_group": "C2/m", "property": "orbital make-up of the electronic states", "method": {"name": "r²SCAN, with Löwdin's projections of the states", "program": "our DFT code", "known_error": "In our tests on 61 crystals, our DFT code and VASP agreed within 0.05 eV on a centre and 1 point on a share nine times in ten, but another choice of orbitals often changes a share by 10 to 60% of itself, and typically moves a centre by 0.1 eV, or by 0.3 for an early metal's d and 0.7 for a metal's p."}, "notes": ["Our DFT code projects the states on free atoms' orbitals, made orthogonal by Löwdin's method, and our own script averages over energy, so counts and shares are approximate.", "A shell's centre is the mean energy of the middle 80% of its filled states, over all its element's atoms, and its marks are the means around their 10% and 90% points. Its count includes its share of the bonds, so a formally empty shell has one too.", "Energies are from the Fermi level, and states are counted down to −12 eV, or −17 for Sb 5s and Sb 5p. A shell may have gaps between its marks, so its centre is a mean and needn't be a level. Weight in a distant band can pull a mark far out, and the centre too.", "Densities of states are of both spins, and are converged to about 5%, except beside narrow peaks and in dips. Those at the Fermi level are averaged over about 0.1 eV, so beside a steep edge they take in its tail.", "The rest of the states lies in shells that aren't named, such as most elements' outer s, or in no orbital, as between the atoms. Most metals' empty p shells aren't projected on, so their neighbours' counts and shares take in part of that weight.", "These states are calculated without spin–orbit coupling, which would split Sb 5p."], "caution": "The crystal's structure or ground state is in some doubt; see the notes after the results.", "structure": {"cell": {"a": 8.205, "b": 3.861, "c": 7.721, "beta": 117.83}, "sites": [["Ni", "2a", 0, 0, 0], ["Ni", "2c", 0, 0, 0.5], ["Ni", "4i", 0.2477, 0, 0.3823], ["Rh", "4i", 0.2548, 0, 0.8695], ["Sb", "4i", 0.4995, 0, 0.2597]], "relaxed_in": "r²SCAN", "starting_structure": "a calculated one from the Alexandria database"}, "values": {"filled_shells": {"Ni 3d": {"electrons_per_atom": 8.9, "centre_eV": -1.8, "lower_mark_eV": -3.7, "upper_mark_eV": -0.5}, "Rh 4d": {"electrons_per_atom": 8.5, "centre_eV": -2.93, "lower_mark_eV": -5.4, "upper_mark_eV": -0.8}, "Sb 5s": {"electrons_per_atom": 1.5, "centre_eV": -11.13, "lower_mark_eV": -12.3, "upper_mark_eV": -6.1}, "Sb 5p": {"electrons_per_atom": 3.4, "centre_eV": -5.25, "lower_mark_eV": -7.2, "upper_mark_eV": -2.1}}, "states_at_the_fermi_level_per_eV_per_atom": 0.77, "mean_states_per_eV_per_atom_in_ranges_from_the_fermi_level": {"−1.5 to 0 eV": 1.71, "−0.3 to 0 eV": 0.97, "0 to 0.3 eV": 0.6, "0 to 1.5 eV": 0.5}, "shares_at_the_fermi_level_percent": {"Ni 3d": 60, "Rh 4d": 26, "Sb 5p": 7, "Sb 5s": 1, "the rest": 5}, "states_at_the_fermi_level_per_eV_per_atom_of_its_element": {"Ni 3d": 0.92, "Rh 4d": 0.81, "Sb 5s": 0.036, "Sb 5p": 0.23}}, "ground_state": {"method": "r²SCAN", "program": "our DFT code", "energy_above_hull_meV_per_atom": 104, "magnetic_order": "antiferromagnetic"}, "notes_on_the_results": {"notes": ["Within 1.5 eV of the Fermi level the density of states, per eV and atom and averaged over about 0.1 eV, is highest (2.71) at −1.30 eV. It stays above half of that from −2.83 to −0.83 eV, which reaches beyond those 1.5 eV. Within 1.5 eV of the Fermi level it is lowest (0.33) at the upper end of that range.", "The remaining notes are on the crystal's structure and ground state.", "DFT often gives a metal weak moments that the real one lacks, so this one's may not be real."]}, "run_times": {"this_property": ["Our DFT code, r²SCAN single point with density of states (32 atoms, 128 k-points, 720-point k-mesh for the density of states, spin-polarised): 20 min on 16 vCPUs (Intel Xeon)."]}}